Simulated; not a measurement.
{"formula": "V7Co", "space_group": "I4/mmm", "property": "magnetic ground state among collinear orders", "method": {"name": "r²SCAN", "program": "dft", "known_error": "On metals of V to Ni other than oxides and halides in our tests, it told rightly whether a magnet has a net moment or is an antiferromagnet in 82 of 96, made strong magnets' net moments 14% too large on average, and gave moments to 13 of 22 that have no magnetic order. Its competing phases and elements may have used any of our builds. Put on one zero, their energies agreed within 0.13 meV per atom in nine of ten, but about one magnetic run in fifty ended in another state."}, "notes": ["The moments are spins alone, and a site's is that within a sphere whose radius is about 0.4 of its atom's shortest bond.", "A label such as V1 counts that element's sites, in the structure's order.", "The polarisation is averaged over about 0.1 eV.", "Moments that are too large can reverse the polarisation's sign, as they do in iron.", "r²SCAN puts the magnetic metals Cr, Fe and Co too low in energy beside many of their compounds, so one that has been made can seem unstable, most of all where that element is among its competing phases.", "In our tests r²SCAN made most magnetic metals' net moments too large, a few by over half. A weak moment can be several times too large, and even a large one may not be real."], "caution": "Some of these results are doubtful; see the notes after them.", "values": {"magnetic_order": "ferrimagnetic", "kind_of_order_is_decided_in_this_method": true, "net_moment_μB_per_formula_unit": 0.11, "magnetisation_T": 0.013, "site_moments_μB": {"V1": 0.23, "V2": -0.09, "V3": -0.17, "Co": 1.04}, "spin_polarisation_at_fermi_level_percent": 2, "list_of_orders": [{"order": "parallel spins on Co", "energy_meV_per_magnetic_atom": 0}, {"order": "spins opposed in all of the Co–Co pairs at 6.60 Å", "energy_meV_per_magnetic_atom": 5.9}, {"order": "no moments", "energy_meV_per_magnetic_atom": 8.4}]}, "structure": {"cell": {"a": 4.159, "c": 11.807}, "sites": [["V", "2a", 0, 0, 0], ["V", "4e", 0, 0, 0.2459], ["V", "8g", 0, 0.5, 0.1237], ["Co", "2b", 0, 0, 0.5]], "relaxed_in": "r²SCAN", "starting_structure": "a calculated one from the Alexandria database"}, "ground_state": {"method": "r²SCAN", "program": "dft", "energy_above_hull_meV_per_atom": 12}, "notes_on_the_results": {"notes": ["By their coarse meshes of k-points, the list's energies can be several meV off.", "The sites' moments are largely cancelled by an opposed spin that is spread over the other atoms and between them.", "This is the lowest state found from 15 collinear starts. The list's distances and energies, per Co, are from rougher runs with fewer k-points, on the structure relaxed from parallel spins. With the full k-points, and relaxed only where that promised a gain, the best other state whose large spins aren't parallel lies 8.8 meV per Co higher."]}}